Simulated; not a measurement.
{"property": "formation energy and charge levels of a defect in a 2D semiconductor or insulator", "host": "monolayer GaTe (GaSe type)", "formula": "GaTe", "defect": "S on a site of Te", "symbol": "S_Te", "series": ["Atoms on a site of Te, in monolayer GaTe, with what is put in changing", "Monolayers with S on the site of an anion, with the host changing"], "method": "Plane-wave PAW DFT in our DFT code, on a free-standing monolayer that repeats only in its plane, with no symmetry and no vibrations. r²SCAN+rVV10 made 66 rough relaxations in a cell of 36 sites at one k-point, from different sites, remade bonds, random moves and net spins, and from the lowest neutral shapes among 120 relaxations in the learned potential PET-MAD and in another. r²SCAN+rVV10 relaxed the lowest few at each charge in the main cell of 144 sites at Γ, and HSE06, which has no dispersion here, relaxed the lowest few of those, and each charge's shape at the next. r²SCAN+rVV10 also tried HSE06's lowest. rev-vdW-DF2 relaxed only r²SCAN+rVV10's lowest, or failing that HSE06's. Each of these three functionals has its own lattice, which is held. Forces were brought under 0.025 eV/Å. The charges from −2 to +2 were tried. The screened hybrid is a single point on HSE06's structure. It is r²SCAN with a share of exact exchange that follows the sheet's calculated screening, from 11% at short range to 100% at long range. Spin–orbit coupling is only in the values that name it, which are single points with any moment along the normal. Each listed charge's lowest state in the main cell was tested by our DFT code's search for lower electronic states. A charged cell is corrected to a lone defect by our own form of the dielectric-slab correction (after Komsa and others, Phys. Rev. X 4, 031044), with r²SCAN+rVV10's static polarisabilities and the far atoms' potentials. VASP 6.6.1 repeated r²SCAN+rVV10's structures as single points.", "lab_check_and_known_error": "This kind missed its lab check for levels, sites and ionisation energies, and passed it for the type of doping. The levels were measured by tunnelling in Mo and W dichalcogenides on substrates, while these sheets are free, and are themselves uncertain by 0.1 to 0.35 eV. With spin–orbit shifts added, HSE06's one-electron levels missed 21 measured depths by 0.30 eV on average (14% of the gap, against a mark of 10%), mostly by being shallower, and ordered 87% of clearly different pairs rightly. Its charge transition levels missed 12 by 0.29 eV (15%), the screened hybrid's by 0.27 (14%), and both ordered only 55% rightly. HSE06 had the measured type of doping in 24 of 26 cases, and the site, shape or spin in 10 of 14, some of them measured on thicker crystals, and two hosts' ionisation energies missed by 3% on average. Before doubtful measurements were set aside those were 25 of 29, 10 of 15 and, for three hosts, 6%. No formation energy was checked against a measurement. In r²SCAN+rVV10, and mostly in Mo and W dichalcogenides, a cell about twice as large moved formation energies and levels by 0.02 eV on average (under 1% of the mean energy or gap), though a shallow carrier's can move by 0.2. In that functional VASP repeated 49 formation energies to 0.02 eV on average (0.7% of their mean size), and 99 levels to under 0.01 eV (0.3% of the gap). In 59 cases from across this kind, a search with three times the starts found an HSE06 state that was over 0.1 eV lower (4% of a typical gap) at 10 of 195 charges, by up to 0.85 eV, though at none in a Mo or W dichalcogenide.", "definitions": "A defect counts as named while its guests stay near their sites and no other atom leaves its own by most of a bond. Other defects of the same atoms, such as swaps, weren't searched in full. Charge transition levels are thermodynamic, between the lowest shapes and spins found at each charge, and include the weakly screened energy of charging a sheet in vacuum. Of the band gaps, only the screened hybrid's and G₀W₀'s have that energy too, so a level just beyond another method's edge (a negative depth) can be inside a free sheet's gap. The screened hybrid's depths can be a few tenths of an eV too large, as its gap is mostly wider than G₀W₀'s and lacks spin–orbit coupling. A substrate or a dielectric would narrow the gap, and make donors and acceptors shallower. A carrier spreads over the cell if its mean weight on the outer half of the atoms is over 60% of that on all. A charge that is only such a carrier isn't counted, and a method that doesn't hold a charge has no value for its levels. A defect that is positive at mid-gap acts as a donor, and one that is negative as an acceptor, while a neutral one may still be a deep trap. There two charges are given where a level lies within 0.1 eV, and a neutral defect's spread carrier counts as given up. The screening length is 2π times the in-plane polarisability. One-electron levels are Kohn–Sham eigenvalues above that method's valence band, aligned by the far atoms with no charge correction. They're among the ten bands on either side of the last filled one, less those that spread over the cell. Without spin or spin–orbit coupling each holds two electrons. HSE06's solid reservoirs have r²SCAN+rVV10's cells, which are scaled to its own minimum unless they hold layers, chains or molecules. In a limit that is rich in one of the host's elements, the monolayer sets the other's, and no further compound is considered. A method in which the monolayer is unstable against its elements has no such limits. Heights count from the bent sheet, and nearest atoms are in Å from the defect's middle, with z along the normal. Moments are Hirshfeld's. A small v is a vacancy.", "notes": ["At the charge +2, r²SCAN+rVV10 didn't hold a further hole at the defect.", "At the charge -1, HSE06 didn't hold a further electron at the defect.", "In HSE06 the level to the charge -2 lies well inside the conduction band, and isn't listed.", "In the screened hybrid the charge +1 isn't listed as stable, since it's the lowest only at Fermi levels where the perfect sheet itself traps carriers, or within 0.05 eV of those."], "host_values": {"lattice_constants_Å": {"HSE06": [4.091], "r²SCAN+rVV10": [4.064], "rev-vdW-DF2": [4.107]}, "bonds_in_HSE06_Å": {"Ga–Ga": [2.45], "Ga–Te": [2.67]}, "band_gap_eV": {"HSE06": 2.17, "screened hybrid": 2.83, "r²SCAN+rVV10": 1.85, "rev-vdW-DF2": 1.45, "r²SCAN+rVV10 with spin–orbit coupling": 1.71, "G₀W₀ from r²SCAN, on HSE06's structure": 2.87}, "valence_band_from_the_vacuum_eV": {"HSE06": -5.73, "screened hybrid": -6.09, "r²SCAN+rVV10": -5.54, "rev-vdW-DF2": -5.5, "r²SCAN+rVV10 with spin–orbit coupling": -5.41}, "static_screening_length_in_r²SCAN+rVV10_Å": 44.5, "carriers_trapped_by_the_perfect_sheet": {"about": "In the same cells and methods, the sheet with no defect was searched for a pair of holes or of electrons that traps itself, from joined atoms and broken bonds, and in HSE06 for a single carrier, from a few distortions. A positive depth means that they are lower trapped than in the band, and a negative one that the state is metastable. No barrier to trapping was calculated, and none of this was checked against a measurement.", "states": [{"carriers": "a hole", "structure_in_HSE06": "No bond is made or broken. The largest moment is 0.07 μB, on Te.", "transition": "(+1/0)", "above_the_valence_band_eV": {"HSE06": -0.29, "screened hybrid": 0.07}}]}, "formation_energy_eV_per_formula_unit": {"HSE06": -0.93, "r²SCAN+rVV10": -0.72, "rev-vdW-DF2": -0.58}}, "formation_energy_when_neutral_eV": {"from α-S and solid Te (P3_121)": {"HSE06": -0.42, "r²SCAN+rVV10": -0.55, "rev-vdW-DF2": -0.53, "r²SCAN+rVV10 in VASP": -0.49}, "on the two limits": "They are lower bounds, since a guest's own compounds with the host's elements may form first, which can raise them by several eV.", "Ga-rich, with S from α-S": {"HSE06": -1.35, "r²SCAN+rVV10": -1.26, "rev-vdW-DF2": -1.11}, "Te-rich, with S from α-S": {"HSE06": -0.42, "r²SCAN+rVV10": -0.55, "rev-vdW-DF2": -0.53}}, "charge_with_the_Fermi_level_at_mid_gap": {"HSE06": "0", "screened hybrid": "0", "r²SCAN+rVV10": "0", "rev-vdW-DF2": "0"}, "charges_stable_within_the_gap": {"HSE06": [0], "screened hybrid": [0]}, "charge_transition_levels": [{"transition": "(+1/0)", "from_the_vacuum_eV": {"HSE06": -6.02, "screened hybrid": -6.03}, "above_the_valence_band_eV": {"HSE06": -0.29, "screened hybrid": 0.06}, "below_the_conduction_band_eV": {"HSE06": 2.47, "screened hybrid": 2.78}, "notes_on_the_results": {"caution": ["In HSE06 and the screened hybrid the perfect sheet's own level for trapped holes is deeper than this one or within 0.2 eV of it, so in this step the defect holds them little better, if at all."]}}], "agreement_of_the_methods": "HSE06, r²SCAN+rVV10 and rev-vdW-DF2 agree on the sign of the formation energy from the elements, and span 0.13 eV, or 24% of the largest. HSE06, screened hybrid, r²SCAN+rVV10 and rev-vdW-DF2 agree on its charge at mid-gap. From the vacuum, the 2 functionals' (+1/0) levels span 0.01 eV, or 0% of HSE06's gap.", "states": [{"charge": 1, "method": "HSE06", "net_spin_μB": 1, "structure": "One S lies 0.44 Å inwards from a site of Te, with 3 Ga at 2.36 and 2.39 (×2) Å.", "largest_moments_μB": ["Te 0.07", "Te 0.07", "Te 0.06", "Te 0.06"], "Bader_charges_e": ["S -0.93"], "one_electron_levels_in_the_gap_eV": {"HSE06": ["0.08: down, empty, 60% on Te, 36% on Ga"]}, "charge_correction_eV": 0.64, "nearest_atoms": ["S 0.00 0.00 1.97", "Ga 0.00 -2.21 1.14", "Ga 1.93 1.12 1.13", "Ga -1.94 1.12 1.13", "Te 2.01 -3.48 2.34", "Te -2.01 -3.48 2.36", "Te 4.01 0.00 2.39", "Te 2.00 3.47 2.41", "Te -2.00 3.46 2.41", "Te -4.01 -0.01 2.40", "Ga 2.04 1.18 -1.33", "Ga -2.05 1.18 -1.33", "Ga 0.00 -2.35 -1.35"]}, {"charge": 0, "method": "HSE06", "net_spin_μB": 0, "structure": "One S lies 0.35 Å inwards from a site of Te, with 3 Ga at 2.38 Å.", "Bader_charges_e": ["S -0.95"], "one_electron_levels_in_the_gap_eV": {"HSE06": [], "r²SCAN+rVV10 with spin–orbit coupling": []}, "nearest_atoms": ["S 0.00 0.00 2.05", "Ga 0.00 -2.20 1.13", "Ga 1.90 1.10 1.13", "Ga -1.91 1.10 1.13", "Te 2.00 -3.46 2.42", "Te -2.00 -3.46 2.42", "Te -2.00 3.46 2.42", "Te 4.00 0.00 2.42", "Te 2.00 3.46 2.42", "Te -4.00 0.00 2.42", "Ga 0.00 -2.32 -1.32", "Ga -2.01 1.16 -1.32", "Ga 2.01 1.16 -1.32"]}], "run_times": ["r²SCAN+rVV10 single point in our DFT code (36 atoms): 15 s on 4 vCPUs (AMD EPYC).", "r²SCAN+rVV10 rough relaxations of the search, up to eight in turn, in our DFT code, 15 runs (36 atoms): 23 to 592 s each on 4 vCPUs (AMD EPYC 9755).", "relaxations with a learned potential, and not DFT (36 atoms): 2 s on one shared H100.", "relaxations with the learned potential PET-MAD, and not DFT (36 atoms): 60 s on 16 vCPUs (AMD EPYC).", "r²SCAN+rVV10 single point in our DFT code, 4 runs (144 atoms): 76 to 184 s each on 16 vCPUs (AMD EPYC, AMD EPYC 9755, Intel Xeon 6975P-C).", "r²SCAN+rVV10 relaxation in our DFT code, 9 runs (144 atoms): 228 to 491 s each on 16 vCPUs (AMD EPYC 9755, Intel Xeon 6975P-C).", "HSE06 single point in our DFT code (144 atoms): 19 s on one H200.", "HSE06 relaxation in our DFT code, 5 runs (144 atoms): 14 to 42 s each on one H100.", "HSE06 search for a lower electronic state in our DFT code, 3 runs (144 atoms): 47 to 57 s each on one H100.", "screened hybrid single point in our DFT code (144 atoms): 62 s on one H200.", "screened hybrid single point with a search for a lower electronic state in our DFT code, 3 runs (144 atoms): 69 to 200 s each on one H100.", "rev-vdW-DF2 single point in our DFT code (144 atoms): 58 s on 16 vCPUs (AMD EPYC).", "rev-vdW-DF2 relaxation with a search for a lower electronic state in our DFT code, 3 runs (144 atoms): 160 to 590 s each on 16 vCPUs (AMD EPYC 9755, Intel Xeon 6975P-C).", "r²SCAN+rVV10 search for a lower electronic state in our DFT code (144 atoms): 475 s on 16 vCPUs (AMD EPYC 9755).", "r²SCAN+rVV10 spin–orbit single point in our DFT code (144 atoms): 23 s on one H200.", "r²SCAN+rVV10 spin–orbit single point with a search for a lower electronic state in our DFT code, 2 runs (144 atoms): 19 to 20 s each on one H100.", "r²SCAN+rVV10 search for a lower electronic state in our DFT code, in which at least one calculation stopped for want of memory (144 atoms): 486 s on 16 vCPUs (Intel Xeon 6975P-C).", "r²SCAN+rVV10 search for a lower electronic state in our DFT code (144 atoms): 16 s on one H100."]}